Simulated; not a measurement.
{"formula": "Rh3Pd2", "space_group": "R-3m", "property": "plasma frequency and Fermi velocity", "method": {"name": "r²SCAN", "program": "The DFT code and BoltzTraP2 26.3.1", "known_error": "In our tests on 28 metals, its plasma frequencies missed the measured ones by 13% in the median and were mostly too high, most of all in the magnets Fe and FeSn, at 1.7 and 2.6 times the measured."}, "notes": ["BoltzTraP2 interpolated the bands from 2236 irreducible k-points. The sums over the Fermi surface are at 300 K, without spin–orbit coupling. The plasma frequency is Drude's, unscreened. All electrons are taken to have one mean free path λ, which isn't calculated. Correlations that make electrons heavier are left out."], "values": {"plasma_frequency_eV": 6.89, "rms_fermi_velocity_1e5_m_per_s": 4.47, "resistivity_times_mean_free_path_1e-16_ohm_m2": 5.43, "lowest_plasma_frequency_eV": 5.72, "highest_plasma_frequency_eV": 7.41, "resistivity_times_mean_free_path_along_best_axis_1e-16_ohm_m2": 4.63, "resistivity_times_mean_free_path_along_worst_axis_1e-16_ohm_m2": 8.33}, "structure": {"cell": {"a": 2.717, "c": 33.276}, "sites": [["Rh", "3a", 0, 0, 0], ["Rh", "6c", 0, 0, 0.3976], ["Pd", "6c", 0, 0, 0.2013]], "relaxed_in": "r²SCAN", "starting_structure": "a calculated one from the Alexandria database"}, "ground_state": {"method": "r²SCAN", "program": "dft", "energy_above_hull_meV_per_atom": 30, "magnetic_order": "none"}, "notes_on_the_results": {"notes": ["The plasma frequency is 7.41 eV in the ab plane and 5.72 along c, with a root mean square of 6.89. On their own k-mesh, these sums have 1.29 states per eV and atom at the Fermi level.", "The resistivity times λ is 4.63 × 10⁻¹⁶ Ω m² in the ab plane and 8.33 along c, with a harmonic mean of 5.43."]}, "run_times": {"this_property": ["r²SCAN single point with band energies, 5 runs (5 atoms, 675 k-points): from 13 s (bands at 132 k-points) to 21 s (bands at 320 k-points) on 4 vCPUs (AMD EPYC), summing to 92 s.", "r²SCAN single point with band energies, 3 runs (5 atoms, 675 k-points): from 10 s (bands at 1,118 k-points) to 11 s (bands at 786 k-points) on 16 vCPUs (AMD EPYC), summing to 31 s.", "BoltzTraP2, band interpolation and Boltzmann transport, 4 runs (5 atoms, 14 bands): from 9 s (132 irreducible k-points) to 40 s (2,236 irreducible k-points) on 4 vCPUs (AMD EPYC), summing to 79 s.", "Together these used 20 vCPU-minutes."]}}